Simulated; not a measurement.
{"formula": "Ca2GeO4", "space_group": "Pnma", "property": "vacancy", "of": {"defect": "Ge vacancy", "charge": 0}, "method": {"name": "r²SCAN supercell, relaxed in a fixed cell", "program": "dft", "known_error": "In 25 pure metals the vacancy's energy was 0.3 eV from the measured one on average and up to 1.1 eV off, and five vacancies other than O's in compounds with a gap were 0.2 to 1.1 eV too low; no alloy or metallic compound was checked, and of magnetic compounds only two oxides, whose O vacancies were 0.3 and 0.9 eV too high."}, "notes": ["Those differ slightly, which adds to the error of any difference between the runs, and can by itself fail a check.", "It is in a supercell of 112 atoms that repeats every 12.5 Å.", "In the compound the chemical potential of Ge is at most its element's, and wherever it is lower, the vacancy costs less by as much.", "Only the neutral defect was calculated, though in a crystal with a gap a charged one may cost less.", "The remaining notes are on the crystal's structure and ground state.", "The gap in r²SCAN is typically 20 to 30% too narrow, by our tests."], "caution": "Some of these results are doubtful; see the notes after them.", "structure": {"cell": {"a": 11.388, "b": 6.778, "c": 5.238}, "sites": [["Ca", "4a", 0, 0, 0], ["Ca", "4c", 0.2204, 0.25, 0.4922], ["Ge", "4c", 0.4039, 0.25, 0.9303], ["O", "4c", 0.0461, 0.25, 0.7124], ["O", "4c", 0.4072, 0.25, 0.2634], ["O", "8d", 0.1637, 0.5438, 0.2837]], "relaxed_in": "r²SCAN", "starting_structure": "a measured one from the Crystallography Open Database"}, "values": {"formation_energy_with_its_atom_put_in_its_element_eV": 9.86, "element_as": "Ge (space group Fd-3m)", "change_of_net_moment_muB": 0.0}, "ground_state": {"method": "r²SCAN", "program": "dft", "energy_above_hull_meV_per_atom": 0, "magnetic_order": "none"}, "notes_on_the_results": {"notes": ["With no atom moved, it would take 14.70 eV in a run without spin, and perhaps far less with spin.", "Relaxing moves the nearest atoms: 4 O by between 0.89 Å inwards and 0.73 Å outwards. That counts only the distance from the site, and the whole move is up to 1.76 Å. The distances that shorten by 0.4 Å or more, to under 3.6 Å, are 1 O–O from 2.99 to 1.45 Å, 1 O–O from 2.80 to 1.47 Å, 1 Ca–O from 4.18 to 2.84 Å, 1 Ca–O from 4.95 to 3.46 Å, 1 Ca–O from 4.20 to 3.57 Å, 1 O–O from 2.99 to 2.44 Å and 4 more, which may include new bonds.", "The crystal's gap in r²SCAN is 4.32 eV, and the vacancy leaves 8.0 electrons in it, about 1.2 eV above the valence band (from 1.0 to 1.5 eV in this cell).", "A learned potential (PET-OMat) gave DFT its first guess. It also pushed the atoms around this vacancy to look for other minima, and the lowest that it reached in that way led DFT to the form that counts. Such a search can miss a still lower one. Six further starting structures for DFT had a new bond or two between the vacancy's anions. Those gave no clearly lower form. Also relaxed: the same site from a starting structure with bonded anions, 0.21 eV higher (its largest move is O's 1.67 Å, its shortest new contact is O–O at 1.44 Å and its highest filled level lies about 1.6 eV above the valence band); the same site from the undistorted crystal, 0.47 eV higher (its largest move is O's 1.21 Å, its shortest new contact is O–O at 1.46 Å and its highest filled level lies about 1.3 eV above the valence band); the same site from a starting structure with bonded anions, 0.50 eV higher (its largest move is O's 2.08 Å, its shortest new contact is O–O at 1.40 Å and its highest filled level lies about 1.2 eV above the valence band); the same site from a starting structure with bonded anions, 0.66 eV higher; the same site from a starting structure with bonded anions, 1.03 eV higher; the same site from a starting structure with bonded anions, 1.30 eV higher.", "The remaining notes are on the crystal's structure and ground state.", "Learned potentials relaxed some other structures of this formula and put them higher, and DFT didn't calculate them, so one may still be lower."]}, "run_times": {"this_property": ["The learned potential PET-OMat, relaxations of a supercell with a vacancy (111 atoms, 1 defect position): 86 s on 16 vCPUs (Intel Xeon).", "r²SCAN relaxation in a fixed cell, 12 runs (4 k-points): from 45 s (112 atoms, 5 steps) to 3.1 min (111 atoms, spin-polarised, 7 steps) on 16 vCPUs (AMD EPYC), summing to 21 min.", "r²SCAN single point, 18 runs (111 atoms): from 33 s (4 k-points) to 1.8 min (16 k-points) on 16 vCPUs, summing to 20 min.", "r²SCAN single point, 2 runs (28 atoms): 15 s (16 k-points) and 29 s (64 k-points) on 4 vCPUs (AMD EPYC).", "r²SCAN single point, 2 runs (111 atoms, 4 k-points, spin-polarised): 3.8 to 4.3 min each on 16 vCPUs (AMD EPYC).", "Together these used 13 vCPU-hours.", "Its runs, timed or not, include those on the perfect crystal, but not any shared ones behind its element's energy."]}}